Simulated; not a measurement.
{"formula": "Ti3TaSn2", "space_group": "Cmmm", "property": "plasma frequency and Fermi velocity", "method": {"name": "r²SCAN", "program": "The DFT code and BoltzTraP2 26.3.1", "known_error": "In our tests on 28 metals, its plasma frequencies missed the measured ones by 13% in the median and were mostly too high, most of all in the magnets Fe and FeSn, at 1.7 and 2.6 times the measured."}, "notes": ["BoltzTraP2 interpolated the bands from 774 irreducible k-points. The sums over the Fermi surface are at 300 K, without spin–orbit coupling. The plasma frequency is Drude's, unscreened. All electrons are taken to have one mean free path λ, which isn't calculated. Correlations that make electrons heavier are left out.", "These are the figures of the magnetic order that is given, and can change much with that order."], "caution": "The crystal's structure or ground state is in some doubt; see the notes after the results.", "structure": {"cell": {"a": 4.396, "b": 13.384, "c": 3.731}, "sites": [["Ti", "2a", 0, 0, 0], ["Ti", "4i", 0, 0.3306, 0], ["Ta", "2c", 0.5, 0, 0.5], ["Sn", "4j", 0, 0.1564, 0.5]], "relaxed_in": "r²SCAN", "starting_structure": "a calculated one from the Alexandria database"}, "values": {"plasma_frequency_eV": 2.87, "rms_fermi_velocity_1e5_m_per_s": 3.11, "resistivity_times_mean_free_path_1e-16_ohm_m2": 19.4, "lowest_plasma_frequency_eV": 2.64, "highest_plasma_frequency_eV": 3.12, "resistivity_times_mean_free_path_along_best_axis_1e-16_ohm_m2": 17.1, "resistivity_times_mean_free_path_along_worst_axis_1e-16_ohm_m2": 23.2, "spin_polarisation_of_current_percent": 26}, "ground_state": {"method": "r²SCAN", "program": "dft", "energy_above_hull_meV_per_atom": 22, "magnetic_order": "ferromagnetic", "kind_of_order_is_decided_in_this_method": false}, "notes_on_the_results": {"notes": ["The plasma frequency is 3.12 eV along a, 2.85 along b and 2.64 along c, with a root mean square of 2.87.", "The resistivity times λ is 17.1 × 10⁻¹⁶ Ω m² along a, 18.9 along b and 23.2 along c, with a harmonic mean of 19.4.", "The mean plasma frequency is 2.28 eV for the majority spin and 1.74 eV for the minority spin, which add in squares. In these sums the two spins have 0.39 and 0.21 states per eV and atom, with root-mean-square velocities of 3.05 and 3.21 × 10⁵ m/s. With one relaxation time, the current's spin polarisation is 26%, in favour of the majority spin.", "The remaining notes are on the crystal's structure and ground state.", "Another structure of this formula, one built by analogy with a form of Ti₃NbAl₂, in space group P-3m1, lies 13 meV per atom below the crystal.", "The magnetic order is undecided, since the lowest states are too close to rank with confidence. DFT often gives a metal weak moments that the real one lacks, so this one's may not be real."]}, "run_times": {"this_property": ["r²SCAN single point with band energies, 5 runs (6 atoms, 864 k-points, spin-polarised): from 12 s (bands at 312 k-points) to 23 s (bands at 774 k-points) on 16 vCPUs (Intel Xeon), summing to 88 s.", "BoltzTraP2, band interpolation and Boltzmann transport, 3 runs (6 atoms, 11 bands): from 3 s (132 irreducible k-points) to 5 s (774 irreducible k-points) on 4 vCPUs (Intel Xeon), summing to 12 s.", "Together these used 24 vCPU-minutes."]}}